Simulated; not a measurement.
{"fragment": "MoO2Cl2", "formula": "MoO2Cl2", "covered_by": "NH*, 12 in the cell, or 10.7 a nm²", "face": "Mo(110)", "about": "Part of a network of reactions for the thermal atomic layer deposition of Mo on itself. The slab was cut from the crystal at rev-vdW-DF2's lattice (a = 3.149 Å), and is 6.7 Å thick, with its lowest 50% of atoms held. In rev-vdW-DF2's tests of this slab with Cl, CO and an adatom, a finer k-mesh than the energies' moved an energy of adsorption by up to 0.03 eV (1.5%), a wider cell (where the site was the same) by 0.02 eV (0.8%), and more held layers by 0.02 eV (0.9%), where the percentages are of those energies' mean size. ", "method": "Plane-wave PAW DFT in our DFT code. rev-vdW-DF2 made the structures and vibrations, from starts that learned potentials proposed, and r²SCAN+rVV10, optB88-vdW and RPBE are single points on those structures. optB88-vdW is close kin to rev-vdW-DF2, so their agreement shows little. RPBE has no dispersion, so it binds large fragments too weakly, to the slab and to each other. A star marks what is adsorbed. Energies are electronic, with no zero-point energy unless they say so. PET-MAD ran with D3 dispersion. The slab is Mo64, with its lowest 32 atoms held, in a cell of 1.12 nm² by 27.5 Å, with a dipole correction. Its k-mesh is 2×2 shifted for structures and 3×3 for energies, which are extrapolated from a Gaussian smearing of 0.2 eV. Each energy had a search for lower electronic states. rev-vdW-DF2's also tested for a magnet, and the other methods have spin only where it found one. In a bond or a structure the slab's atoms are marked (s) and the layer's (l), and z is from the slab's highest atom under the layer alone. Atoms count as bonded within 1.22 times the sum of their covalent radii plus 0.1 Å, and hollows of different stacking aren't told apart. Wavenumbers are with the slab held still, so by the reduced mass the stretch of a bond to one of its atoms is too low, by up to about half where that atom is much the lighter. The layer is held still too, so the stretch of a heavy atom's bond to one of its light atoms can be several times too low. The layer's copies are spectators, and whatever the equation names is added to them. Every structure has that same count, which stay whole on the slab but are arranged anew, and its energy is taken against the layer alone, as its own search arranged it, which needn't be the lowest way. What is added can squeeze the spectators into the rest of a small cell, which can cost more than on a wide face at this coverage. Only a metal atom that is added, bare or in a complex, may bond to spectators, and not if one of its ligands is their like. Any other bond to one counts as another species, and so as another step. Whether such a layer would form, or last at a process's temperature, isn't tested here.", "the_layer_alone_in_rev-vdW-DF2": {"copies_by_their_bonds": {"N to 3 Mo": 8, "N to 4 Mo": 4}}, "known_errors": ["Against 9 binding energies of H, O and small molecules on Ru, Rh and Ir, derived from measurements, the mean absolute error was 0.33 eV (29% of the mean size) in rev-vdW-DF2, 0.49 (43%) in r²SCAN+rVV10, 0.33 (29%) in optB88-vdW and 0.29 (25%) in RPBE. In rev-vdW-DF2, all of them were too strong. RPBE's error is mostly that of NH₃ and two alkanes, which it binds too weakly or not at all. In rev-vdW-DF2, 7 differences between them of over 0.2 eV (0.61 on average) were 25% off, and 100% had the right sign. So rev-vdW-DF2 missed our pass mark (0.2 eV and 25%, with differences under 50% off and 85% right in sign). Trends between faces are barely tested. No measured case had a halogen, a precursor or a large ligand, or was on Mo or a compound.", "In all 26 whole reactions that were checked against tabulated enthalpies (of metal halides, carbonyls and RuO₄), all four methods put the way from the gaseous precursor to the film too far uphill, by a mean 1.6 to 1.9 eV a molecule (47% to 57% of the mean size). Their spread doesn't show this error, and how it's shared among the steps is unknown.", "That check is of clean faces. Among spectators only two values were checked, water's binding among O on Ru and CO's barrier to burning among O on Rh (with 0.44 of a layer, against the measured 0.5), and the mean absolute error was 0.18 eV (20% of the mean size) in rev-vdW-DF2, 0.33 (37%) in r²SCAN+rVV10, 0.18 (21%) in optB88-vdW and 0.27 (30%) in RPBE. These are too few for a pass.", "A lower arrangement may exist. A fragment that is no step's reactant has seldom had such a start.", "Of 161 random states and tops on covered faces, a search twice as long from another seed found one lower by over 0.1 eV for 29 (18%), by 1.12 eV at most, and only a higher one for 25. It found one for 1 of the 2 that had none.", "In 14 random cases with no spin in the narrower cells, VASP's r²SCAN+rVV10 gave the saddles' heights over their two ends within 0.008 eV of this program's on average (1.0% of their mean size), and 0.04 eV at worst."], "search": "The learned potential PET-MAD relaxed 56 starts, and then 32 changes to the lowest. The starts brought the free molecule down onto the layer or into a hole in it, or took its poses from the clean face, so a lower form may lie behind a barrier. Some were set aside, as two spectators came within bonding distance (3 starts); it broke up (1 start). Another learned potential relaxed the lowest again. DFT relaxed 7 of the proposed structures. The given state is from one that was taken from the path of a step.", "reaction": "MoO2Cl2(g) → MoO2Cl2*", "its_energy_eV": {"covered": {"rev-vdW-DF2": -2.73, "r²SCAN+rVV10": -3.17, "optB88-vdW": -2.73, "RPBE": -0.44, "range": "2.73 eV, 120% of their mean size (0.44 eV without RPBE)", "signs": "agree"}, "clean": {"rev-vdW-DF2": -4.99, "r²SCAN+rVV10": -5.57, "optB88-vdW": -4.94, "RPBE": -2.88}}, "rise_from_the_clean_face_eV": {"rev-vdW-DF2": 2.26, "r²SCAN+rVV10": 2.4, "optB88-vdW": 2.21, "RPBE": 2.44, "range": "0.23 eV, 10% of their mean size (0.19 eV without RPBE)", "signs": "agree"}, "entrance": "PET-MAD pressed the molecule through the layer onto the slab and lifted it off in several ways, and DFT relaxed only the highest point of the lowest one or two, with the height of its centre held and springs that keep its bonds from stretching far, which can raise it. A point whose layer then moved by over 0.8 Å is passed over, so the easiest way in may be lower. It lay 2.8 Å from the slab, and at -0.85 eV against the free molecule in rev-vdW-DF2. So no clear barrier over the gas was seen, but the potential may hide one further in. In rev-vdW-DF2 it takes 0.6 eV/Å to hold it there, so it's on a steep slope, and the top lies elsewhere. The layer moved by up to 0.5 Å in that relaxation, so a point further in may lie higher.", "in_rev-vdW-DF2": {"bonded": "Mo to 4 Mo; O to 3 Mo (×2)", "bonded_on_the_clean_face": "Mo to 4 Mo; Cl to 3 Mo; Cl to 2 Mo; O to 3 Mo; O to 2 Mo", "bonds_to_the_slab_Å": {"Mo1–Mo(s)": [2.62, 2.63, 2.95, 3.01], "O4–Mo(s)": [2.08, 2.12, 2.24], "O5–Mo(s)": [2.09, 2.1, 2.13]}, "own_bonds_Å": {"Mo1–Cl2": 2.37, "Mo1–Cl3": 2.42, "Mo1–O4": 2.11, "Mo1–O5": 2.03}, "bader_charge_e": -2.17, "bader_charges_e": {"Mo1": 1.2, "Cl2": -0.59, "Cl3": -0.61, "O4": -1.08, "O5": -1.08}, "work_function_eV": {"the_layer_alone": 2.9, "with_it": 4.32}, "wavenumbers_cm-1": "63 88 103 123 151 162 186 269 313 353 396 416 452 500 546", "to_the_nearest_spectators_Å": ["Cl2–H(l) 2.26", "Cl3–H(l) 2.46", "Cl2–H(l) 2.54"], "structure_Å": "Mo1 0.00 0.00 1.97; Cl2 -0.09 -1.65 3.67; Cl3 1.81 0.97 3.25; O4 -1.99 -0.34 1.34; O5 -0.22 1.88 1.24; Mo(s) 1.05 1.06 -0.21; Mo(s) 1.82 -1.48 0.07; Mo(s) -1.75 1.25 -0.05; Mo(s) -0.87 -1.35 -0.10; Mo(s) -3.56 -1.01 -0.11; Mo(s) 0.13 3.57 -0.01; H(l) -1.29 -2.83 2.17; H(l) 3.23 -0.80 2.30; H(l) 1.42 -3.15 2.28"}, "doubts": ["Some of these results are doubtful; see the notes after them."], "notes_on_the_results": {"doubts": ["On PET-MAD 51 of 64 starts of MoO2Cl2* on the clean face broke up, so it may split as it lands. Its state is only the lowest that stayed whole."]}, "run_times": ["a search for a fragment's layers with the learned potential PET-MAD (100 atoms): 1,037 s on 16 vCPUs (AMD EPYC).", "anneals by molecular dynamics, and relaxations with a learned potential, and not DFT (88 atoms): 86 s on one shared H100.", "relaxations with a learned potential, and not DFT, 2 runs (88 to 93 atoms): 1 to 2 s each on one shared H100.", "rev-vdW-DF2 relaxation of a slab in our DFT code, 12 runs (88 to 93 atoms): 40 to 806 s each on 16 vCPUs (AMD EPYC, Intel Xeon).", "rev-vdW-DF2 single point on a slab in our DFT code, with a search for lower electronic states, 7 runs (88 to 93 atoms): 22 to 409 s each on 16 vCPUs (AMD EPYC).", "a search for a fragment's poses with the learned potential PET-MAD (69 atoms): 303 s on 16 vCPUs (AMD EPYC).", "a search for a fragment's poses among spectators with the learned potential PET-MAD, 2 runs (93 atoms): 681 to 759 s each on 16 vCPUs (AMD EPYC).", "r²SCAN+rVV10 single point on a slab in our DFT code, with a search for lower electronic states, 4 runs (88 to 93 atoms): 134 to 512 s each on 16 vCPUs (AMD EPYC, Intel Xeon).", "optB88-vdW single point on a slab in our DFT code, with a search for lower electronic states, 4 runs (88 to 93 atoms): 40 to 352 s each on 16 vCPUs (AMD EPYC, Intel Xeon).", "RPBE single point on a slab in our DFT code, with a search for lower electronic states, 4 runs (88 to 93 atoms): 44 to 207 s each on 16 vCPUs (AMD EPYC).", "rev-vdW-DF2 force constants of an adsorbate by finite differences in our DFT code (93 atoms): 569 s on 16 vCPUs (AMD EPYC).", "rev-vdW-DF2 relaxation with a molecule's height held in our DFT code, with the learned potential PET-MAD choosing the steps (93 atoms): 232 s on 16 vCPUs (AMD EPYC)."]}